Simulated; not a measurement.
{"formula": "Ca4ZnAl", "space_group": "P4/mmm", "property": "Bader charges", "method": {"name": "r²SCAN, with Bader's analysis of the density", "program": "our DFT code", "known_error": "In our tests on over 100 crystals, our DFT code's and VASP's mean charges of an element differed by 0.01 e in the median, and by about 0.3 e at most, in perchlorates, where our DFT code's match a calculation with all the electrons."}, "notes": ["Sites are numbered by element in the order of the structure's list, and are given only where an element's atoms differ by 0.05 e or more.", "A Bader charge is not an oxidation state: in a salt it's usually smaller, and in an alloy it also counts how the atoms share the space.", "Our own script averages the atoms' charges, and gives any maximum of the density on a bond between two like atoms of a non-metal or metalloid to those atoms.", "Electrons between the atoms, as in an electride, count as an atom's unless the density has a maximum there."], "caution": "The crystal's structure or ground state is in some doubt; see the notes after the results.", "structure": {"cell": {"a": 3.7, "c": 13.479}, "sites": [["Ca", "2g", 0, 0, 0.3611], ["Ca", "2h", 0.5, 0.5, 0.1316], ["Zn", "1a", 0, 0, 0], ["Al", "1d", 0.5, 0.5, 0.5]], "relaxed_in": "r²SCAN", "starting_structure": "a calculated one from the Alexandria database"}, "values": {"mean_charges_e": {"Ca": 1.14, "Zn": -2.42, "Al": -2.14}, "charges_of_unlike_sites_e": {"Ca1": 1.17, "Ca2": 1.12}, "mean_basin_volumes_Å3": {"Ca": 19.8, "Zn": 53.9, "Al": 51.2}}, "ground_state": {"method": "r²SCAN", "program": "our DFT code", "energy_above_hull_meV_per_atom": 33, "magnetic_order": "ferromagnetic", "kind_of_order_is_decided_in_this_method": false}, "notes_on_the_results": {"notes": ["The remaining notes are on the crystal's structure and ground state.", "The magnetic order is undecided, since the lowest states are too close to rank with confidence. DFT often gives a metal weak moments that the real one lacks, so this one's may not be real."]}, "run_times": {"this_property": ["Our DFT code, r²SCAN single point with Bader charges (6 atoms, 484 k-points, spin-polarised): 52 s on 4 vCPUs (AMD EPYC)."]}}